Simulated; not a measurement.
{"formula": "Cu3CrSe4", "space_group": "I-42m", "property": "relaxed structure and formation energy", "method": {"name": "r²SCAN", "program": "dft", "known_error": "On magnetic metals in our tests, it missed measured formation enthalpies by 0.08 eV per atom and volumes by 2% on average. Its competing phases and elements may have used any of our builds. Put on one zero, their energies agreed within 0.13 meV per atom in nine of ten, but about one magnetic run in fifty ended in another state."}, "notes": ["A learned potential took the relaxation's first steps, and DFT finished it. No distortion of lower symmetry was looked for, except any that an order of spins or orbitals brings, so the crystal may be unstable against one.", "The hull is built from a list of measured and predicted phases of these elements, in the same method. Most of those were relaxed by a learned potential and then loosely by DFT, which in a few left the potential's cell as it was.", "In our tests the cohesive energies of 22 transition metals missed by 0.4 eV per atom on average, and a compound carries its elements' errors in proportion.", "The states at the Fermi level are averaged over about 0.1 eV.", "A label such as Cu1 counts that element's sites, in the structure's order.", "The formation energy is relative to fcc Cu, antiferromagnetic bcc Cr and trigonal Se.", "Without a U, r²SCAN can turn an insulating sulfide or selenide with moments into a metal, as r²SCAN did GaV₄S₈ in our tests, though most such metals had no gap in HSE06 either.", "r²SCAN can give a metal moments that are too large, or that the real one lacks, and can choose the wrong order."], "caution": "Some of these results are doubtful; see the notes after them.", "structure": {"cell": {"a": 5.511, "c": 10.924}, "sites": [["Cu", "2a", 0, 0, 0], ["Cu", "4d", 0, 0.5, 0.25], ["Cr", "2b", 0, 0, 0.5], ["Se", "8i", 0.246, 0.246, 0.3762]], "relaxed_in": "r²SCAN", "before_relaxation": {"source": "a calculated one from the Open Quantum Materials Database", "space_group": "I-42m", "cell": {"a": 5.548, "c": 10.933}, "sites": [["Cu", "2a", 0, 0, 0], ["Cu", "4d", 0, 0.5, 0.25], ["Cr", "2b", 0, 0, 0.5], ["Se", "8i", 0.2427, 0.2427, 0.3781]]}}, "values": {"formation_energy_eV_per_atom": -0.319, "energy_above_hull_meV_per_atom": 102, "cohesive_energy_eV_per_atom": 3.48, "band_gap_eV": 0.0, "states_at_fermi_level_per_eV_per_atom": 0.47, "unenhanced_sommerfeld_coefficient_mJ_per_K2_per_mol_of_atoms": 1.1, "density_g_per_cm3": 5.59, "volume_Å3_per_atom": 20.73, "magnetic_order": "ferromagnetic", "kind_of_order_is_decided_in_this_method": false, "net_moment_μB_per_formula_unit": 1.03, "dimensions_of_bonding": 3, "is_polar": false, "nearest_neighbours_Å": {"Cr–Se": 2.35, "Cu–Se": 2.39}, "neighbours": {"Cu1": "4 Se at 2.40 Å [CuSe₄ tetrahedron]", "Cu2": "4 Se at 2.39 Å [CuSe₄ tetrahedron]", "Cr": "4 Se at 2.35 Å [CrSe₄ tetrahedron]", "Se": "1 Cr at 2.35 Å and 3 Cu (2 at 2.39 and 1 at 2.40 Å)"}, "shortest_distances_of_other_pairs_Å": {"Cu–Cu": 3.88, "Cu–Cr": 3.88}, "lowest_mixture_of_other_formulas": [{"formula": "CuCr2Se4", "space_group": "Fd-3m", "share_of_atoms": 0.438, "formation_energy_eV_per_atom": -0.709, "structure_is_from": "the Materials Project"}, {"formula": "Cu3Se2", "space_group": "P-42_1m", "share_of_atoms": 0.312, "formation_energy_eV_per_atom": -0.191, "structure_is_from": "the Materials Project"}, {"formula": "CuSe", "space_group": "P-3m1", "share_of_atoms": 0.25, "formation_energy_eV_per_atom": -0.203, "structure_is_from": "our own calculations"}], "energy_above_that_mixture_meV_per_atom": 102}, "notes_on_the_results": {"notes": ["Through its 4 Se, each Cu shares corners with 8 Cu (Cu–Se–Cu 108 to 109°) and 4 Cr. Through its 4 Se, Cr shares corners with 12 Cu.", "Another structure of this formula, one built by analogy with a form of Cu₃VSe₄, in space group P-43m, lies 57 meV per atom below the crystal. That structure has a formation energy of −0.376 eV per atom and 22.0 Å³ per atom, and is listed with 8 atoms in its primitive cell. On its own mesh of k-points, that structure's gap is zero in r²SCAN (a full calculation may find another magnetic order, and a gap that differs by about 1 eV).", "The magnetic order is undecided, since the lowest states are too close to rank with confidence."]}, "run_times": {"relaxation_and_ground_state": ["The learned potential PET-OMat, first guess at the structure, which DFT may not use (8 atoms): 11 s on 4 vCPUs (AMD EPYC).", "r²SCAN single point, 9 runs: from 17 s (8 atoms, 75 k-points, spin-polarised, light settings) to 79 s (8 atoms, 600 k-points, spin-polarised) on 4 vCPUs (Intel Xeon), summing to 5.7 min.", "r²SCAN single point, 6 runs (spin-polarised): from 16 s (8 atoms, 784 k-points) to 2.8 min (32 atoms, 196 k-points) on 16 vCPUs (Intel Xeon), summing to 5.6 min.", "r²SCAN relaxation, 5 runs (spin-polarised): from 19 s (8 atoms, 245 k-points, 5 steps) to 2.6 min (32 atoms, 64 k-points, 4 steps) on 16 vCPUs (Intel Xeon), summing to 4.7 min.", "r²SCAN single point with band energies, 3 runs (8 atoms, 600 k-points, spin-polarised): from 14 s (bands at 33 k-points) to 1.7 min (bands at 221 k-points) on 16 vCPUs, summing to 2.7 min.", "Together these used 3.9 vCPU-hours."]}}